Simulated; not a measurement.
{"formula": "C18H16Cl2N2O2", "space_group": "P-1", "property": "band gap", "method": {"name": "HSE06, without phonons or spin–orbit coupling, but for the values that name the coupling", "program": "dft", "known_error": "In our tests on crystals of molecules or rare-gas atoms, HSE06's gap was 2 to 4.6 eV narrower than our G₀W₀'s and 3.8 narrower than one measured band gap, though 0.3 above one edge of absorption."}, "notes": ["Coordinates of k are in the reciprocal axes of the conventional cell."], "structure": {"cell": {"a": 5.179, "b": 8.611, "c": 17.731, "alpha": 91.66, "beta": 89.84, "gamma": 92.64}, "sites": [["C", "2i", -0.0069, 0.0059, 0.4388], ["C", "2i", -0.0023, 0.2257, 0.2337], ["C", "2i", 0.0293, 0.8747, 0.829], ["C", "2i", 0.0337, 0.2657, 0.9734], ["C", "2i", 0.0695, 0.7331, 0.4946], ["C", "2i", 0.0926, 0.0957, 0.9672], ["C", "2i", 0.1077, 0.1992, 0.6627], ["C", "2i", 0.1371, 0.9043, 0.4951], ["C", "2i", 0.1423, 0.0183, 0.0457], ["C", "2i", 0.1587, 0.1232, 0.1147], ["C", "2i", 0.1749, 0.0649, 0.6228], ["C", "2i", 0.2157, 0.3246, 0.2403], ["C", "2i", 0.2531, 0.2576, 0.7236], ["C", "2i", 0.3754, 0.2256, 0.1226], ["C", "2i", 0.3918, 0.9889, 0.6461], ["C", "2i", 0.4049, 0.3266, 0.1846], ["C", "2i", 0.4679, 0.1794, 0.7452], ["C", "2i", 0.461, 0.9552, 0.2927], ["H", "2i", 0.0618, 0.7402, 0.353], ["H", "2i", 0.1485, 0.7746, 0.7226], ["H", "2i", 0.1379, 0.0849, 0.4133], ["H", "2i", 0.1996, 0.9524, 0.8322], ["H", "2i", 0.1981, 0.3618, 0.754], ["H", "2i", 0.2124, 0.4824, 0.9754], ["H", "2i", 0.2537, 0.0804, 0.9283], ["H", "2i", 0.2293, 0.5204, 0.491], ["H", "2i", 0.319, 0.954, 0.0408], ["H", "2i", 0.3461, 0.925, 0.4919], ["H", "2i", 0.2945, 0.0153, 0.2743], ["H", "2i", 0.4122, 0.3294, 0.9533], ["H", "2i", 0.4451, 0.8819, 0.6172], ["H", "2i", 0.4512, 0.6811, 0.4862], ["H", "2i", 0.4257, 0.5956, 0.81], ["H", "2i", 0.4743, 0.7736, 0.9202], ["O", "2i", 0.1599, 0.3144, 0.4994], ["O", "2i", 0.186, 0.6921, 0.0095], ["N", "2i", 0.2323, 0.3669, 0.9626], ["N", "2i", 0.2656, 0.6384, 0.4882], ["Cl", "2i", 0.2572, 0.4423, 0.3211], ["Cl", "2i", 0.35, 0.7502, 0.1778]], "relaxed_in": "r²SCAN+rVV10", "starting_structure": "a measured one from the Crystallography Open Database"}, "values": {"band_gap_eV": 4.86, "gap_type": "indirect", "valence_top_at": "zone-boundary point k = (0.5, −0.5, 0)", "conduction_bottom_at": "zone-boundary point k = (0, 0.5, 0)", "least_direct_gap_eV": 4.94, "least_direct_gap_at": "zone-boundary point k = (0.5, 0, 0)", "band_gap_with_spin_orbit_eV": 4.86}, "ground_state": {"method": "r²SCAN+rVV10", "program": "dft", "energy_above_hull_meV_per_atom": 241, "band_gap_eV": 4.04, "magnetic_order": "none"}, "notes_on_the_results": {"notes": ["Spin–orbit coupling doesn't change the gap in r²SCAN on this structure, and so is taken not to change HSE06's.", "The remaining notes are on the crystal's structure and ground state.", "Its volume ends 6% smaller than in the measured structure from which it began. The calculation leaves out thermal and zero-point expansion."]}, "run_times": {"this_property": ["HSE06 single point with band energies (80 atoms, 8 k-points, bands at 4 k-points): 37 s on 32 vCPUs (Intel Xeon).", "r²SCAN single point, 2 runs (80 atoms): 10 s (12 k-points) and 38 s (56 k-points) on 16 vCPUs (Intel Xeon).", "r²SCAN single point with band energies, 2 runs (80 atoms, 12 k-points): 28 s (bands at 36 k-points) and 42 s (bands at 59 k-points) on 16 vCPUs (Intel Xeon).", "r²SCAN+SOC single point with band energies (80 atoms, 12 k-points, with a search for the band edges over many further k-points): 39 s on 16 vCPUs (Intel Xeon).", "Together these used 62 vCPU-minutes.", "Of these, the runs added for a study of the band edges with spin–orbit coupling (methods run: r²SCAN, r²SCAN+SOC) used 42 vCPU-minutes.", "A calculation may also rest on runs that weren't added for it."]}}